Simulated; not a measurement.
{"formula": "CaLa2Se3", "space_group": "Immm", "property": "relaxed structure and formation energy", "method": {"name": "r²SCAN+rVV10", "program": "dft"}, "notes": ["A learned potential took the relaxation's first steps, and DFT finished it. No distortion of lower symmetry was looked for, except any that an order of spins or orbitals brings, so the crystal may be unstable against one.", "The hull is built from a list of measured and predicted phases of these elements, in the same method. Most of those were relaxed by a learned potential and then loosely by DFT, which in a few left the potential's cell as it was.", "The states at the Fermi level are averaged over about 0.1 eV.", "A label such as Se1 counts that element's sites, in the structure's order.", "The formation energy is relative to fcc Ca, double hcp La and trigonal Se."], "structure": {"cell": {"a": 4.226, "b": 6.034, "c": 12.866}, "sites": [["Ca", "2a", 0, 0, 0], ["La", "4i", 0, 0, 0.3323], ["Se", "2d", 0.5, 0, 0.5], ["Se", "4j", 0.5, 0, 0.1587]], "relaxed_in": "r²SCAN+rVV10", "before_relaxation": {"source": "a calculated one from the Alexandria database", "space_group": "Immm", "cell": {"a": 4.246, "b": 6.059, "c": 12.958}, "sites": [["Ca", "2a", 0, 0, 0], ["La", "4i", 0, 0, 0.3324], ["Se", "2d", 0.5, 0, 0.5], ["Se", "4j", 0.5, 0, 0.1597]]}}, "values": {"formation_energy_eV_per_atom": -2.255, "energy_above_hull_meV_per_atom": 40, "cohesive_energy_eV_per_atom": 5.38, "band_gap_eV": 0.0, "states_at_fermi_level_per_eV_per_atom": 0.44, "unenhanced_sommerfeld_coefficient_mJ_per_K2_per_mol_of_atoms": 1.03, "density_g_per_cm3": 5.62, "volume_Å3_per_atom": 27.34, "magnetic_order": "none", "dimensions_of_bonding": 3, "is_polar": false, "nearest_neighbours_Å": {"Ca–Se": 2.94, "La–Se": 3.02}, "neighbours": {"Ca": "6 Se (4 at 2.94 and 2 at 3.02 Å) [CaSe₆ octahedron]", "La": "6 Se (4 at 3.02 and 2 at 3.07 Å) [LaSe₆ octahedron]", "Se1": "2 Ca at 3.02 Å and 4 La at 3.02 Å", "Se2": "2 Ca at 2.94 Å and 4 La (2 at 3.02 and 2 at 3.07 Å)"}, "lowest_mixture_of_other_formulas": [{"formula": "LaSe", "space_group": "Fm-3m", "share_of_atoms": 0.667, "formation_energy_eV_per_atom": -2.274, "structure_is_from": "the Materials Project"}, {"formula": "CaSe", "space_group": "Fm-3m", "share_of_atoms": 0.333, "formation_energy_eV_per_atom": -2.337, "structure_is_from": "the Materials Project"}], "energy_above_that_mixture_meV_per_atom": 40}, "notes_on_the_results": {"notes": ["Through its 6 Se, Ca shares edges with 2 Ca and 10 La, and corners with 2 Ca (Ca–Se–Ca 180°) and 4 La. Through its 6 Se, La shares edges with 5 Ca and 7 La, and corners with 2 Ca and 4 La (La–Se–La 176 to 180°).", "Another structure of this formula, one from OQMD in space group P-3m1, lies 19 meV per atom below the crystal. That structure has a formation energy of −2.273 eV per atom and 27.4 Å³ per atom, and is listed with 6 atoms in its primitive cell. On its own mesh of k-points, that structure's gap is zero in r²SCAN+rVV10.", "No lower state came from starting with parallel or opposed spins."], "on_the_method": {"known_error": "On compounds with a large volume per atom in our tests, it missed measured formation enthalpies by 0.06 eV per atom and volumes by 1.7% on average. Its competing phases and elements may have used any of our builds. Put on one zero, their energies agreed within 0.13 meV per atom in nine of ten, but about one magnetic run in fifty ended in another state."}}, "run_times": {"relaxation_and_ground_state": ["The learned potential PET-MAD, first guess at the structure, which DFT may not use (6 atoms): 9 s on 4 vCPUs (AMD EPYC).", "r²SCAN+rVV10 single point, 8 runs (6 atoms): from 10 s (192 k-points, light settings) to 28 s (192 k-points, spin-polarised, light settings) on 4 vCPUs (Intel Xeon), summing to 2.4 min.", "r²SCAN+rVV10 single point, 4 runs (12 atoms, spin-polarised, light settings): from 4 s (96 k-points) to 16 s (120 k-points) on 16 vCPUs, summing to 36 s.", "r²SCAN+rVV10 relaxation, 2 runs (6 atoms): 5 s (240 k-points, 5 steps) and 16 s (540 k-points, 4 steps) on 16 vCPUs.", "r²SCAN+rVV10 single point with band energies (6 atoms, 243 k-points, bands at 210 k-points): 11 s on 16 vCPUs (Intel Xeon).", "Together these used 28 vCPU-minutes."]}}